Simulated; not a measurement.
{"formula": "Ti2Ru3Si", "space_group": "Cmmm", "property": "relaxed structure and formation energy", "method": {"name": "r²SCAN", "program": "dft", "known_error": "On alloys and other crystals with few anions or none in our tests, it missed measured formation enthalpies by 0.05 eV per atom and volumes by 1.5% on average. Its competing phases and elements may have used any of our builds. Put on one zero, their energies agreed within 0.13 meV per atom in nine of ten, but about one magnetic run in fifty ended in another state."}, "notes": ["A learned potential took the relaxation's first steps, and DFT finished it. No distortion of lower symmetry was looked for, except any that an order of spins or orbitals brings, so the crystal may be unstable against one.", "The hull is built from a list of measured and predicted phases of these elements, in the same method. Most of those were relaxed by a learned potential and then loosely by DFT, which in a few left the potential's cell as it was.", "In our tests the cohesive energies of 22 transition metals missed by 0.4 eV per atom on average, and a compound carries its elements' errors in proportion.", "The states at the Fermi level are averaged over about 0.1 eV.", "A label such as Ti1 counts that element's sites, in the structure's order.", "The formation energy is relative to ω-Ti (lower in r²SCAN than its usual form), hcp Ru and diamond Si.", "Our list of phases has no other structure of this formula, so none was compared."], "structure": {"cell": {"a": 4.268, "b": 12.826, "c": 5.999}, "sites": [["Ti", "2a", 0, 0, 0], ["Ti", "2d", 0, 0, 0.5], ["Ti", "4i", 0, 0.3325, 0], ["Ru", "4l", 0, 0.5, 0.252], ["Ru", "8n", 0, 0.1692, 0.2581], ["Si", "4j", 0, 0.3377, 0.5]], "relaxed_in": "r²SCAN", "before_relaxation": {"source": "a calculated one from the Alexandria database", "space_group": "Cmmm", "cell": {"a": 4.294, "b": 12.908, "c": 6.034}, "sites": [["Ti", "2a", 0, 0, 0], ["Ti", "2d", 0, 0, 0.5], ["Ti", "4i", 0, 0.3325, 0], ["Ru", "4l", 0, 0.5, 0.2515], ["Ru", "8n", 0, 0.1693, 0.2581], ["Si", "4j", 0, 0.3381, 0.5]]}}, "values": {"formation_energy_eV_per_atom": -0.857, "energy_above_hull_meV_per_atom": 68, "cohesive_energy_eV_per_atom": 6.34, "band_gap_eV": 0.0, "states_at_fermi_level_per_eV_per_atom": 0.13, "unenhanced_sommerfeld_coefficient_mJ_per_K2_per_mol_of_atoms": 0.31, "density_g_per_cm3": 8.64, "volume_Å3_per_atom": 13.68, "magnetic_order": "none", "dimensions_of_bonding": 3, "is_polar": false, "nearest_neighbours_Å": {"Ru–Si": 2.56, "Ti–Ru": 2.6}, "neighbours": {"Ti1": "8 Ru (4 at 2.62 and 4 at 2.67 Å) and 6 Ti (2 at 3.00 and 4 at 3.03 Å)", "Ti2": "8 Ru (4 at 2.60 and 4 at 2.61 Å), 4 Si at 2.98 Å and 2 Ti at 3.00 Å", "Ti3": "8 Ru (2 at 2.60, 2 at 2.63 and 4 at 2.64 Å), 2 Si at 3.00 Å and 4 Ti (2 at 3.01 and 2 at 3.03 Å)", "Ru1": "2 Si at 2.56 Å, 6 Ti (2 at 2.60, 2 at 2.62 and 2 at 2.63 Å) and 6 Ru (1 at 2.98, 1 at 3.02 and 4 at 3.04 Å)", "Ru2": "3 Si (2 at 2.58 and 1 at 2.60 Å), 5 Ti at 2.60 to 2.67 Å and 6 Ru at 2.90 to 3.10 Å", "Si": "8 Ru (2 at 2.56, 4 at 2.58 and 2 at 2.60 Å) and 4 Ti (2 at 2.98 and 2 at 3.00 Å)"}, "shortest_distances_of_other_pairs_Å": {"Si–Si": 3.1}, "lowest_mixture_of_other_formulas": [{"formula": "Ru2TiSi", "space_group": "Fm-3m", "share_of_atoms": 0.667, "formation_energy_eV_per_atom": -0.968, "structure_is_from": "the Materials Project"}, {"formula": "TiRu", "space_group": "Pm-3m", "share_of_atoms": 0.333, "formation_energy_eV_per_atom": -0.839, "structure_is_from": "the Materials Project"}], "energy_above_that_mixture_meV_per_atom": 68}, "notes_on_the_results": {"notes": ["No lower state came from starting with parallel spins.", "Its electrons could fill whole bands, but these overlap the next by at least 0.92 eV."]}, "run_times": {"relaxation_and_ground_state": ["The learned potential PET-MAD, first guess at the structure, which DFT may not use (12 atoms): 12 s on 4 vCPUs (AMD EPYC).", "r²SCAN single point, 5 runs (12 atoms): from 17 s (192 k-points, light settings) to 47 s (540 k-points) on 4 vCPUs (Intel Xeon), summing to 2.4 min.", "r²SCAN relaxation (12 atoms, 216 k-points, 6 steps): 8 s on 16 vCPUs (AMD EPYC).", "r²SCAN single point with band energies (12 atoms, 270 k-points, bands at 238 k-points): 11 s on 16 vCPUs (Intel Xeon).", "Together these used 15 vCPU-minutes."]}}